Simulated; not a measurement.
{"formula": "Sr2PtCl8", "space_group": "C2/m", "property": "effective masses", "method": {"name": "r²SCAN+rVV10 without spin–orbit coupling or phonons, as the bare bands' conductivity masses, averaged over each edge's carriers at 300 K", "program": "The DFT code and BoltzTraP2 26.3.1"}, "notes": ["A carrier's mass is the harmonic mean over directions.", "The distance to the next band is the least at one k-point, among the states within 0.1 eV of the edge.", "Spin–orbit coupling on its heavy atoms can change the masses markedly.", "Values are capped at 50 mₑ. A heavier mass is only rough, and the interpolation's noise can make it far too light.", "Coordinates of k are in the reciprocal axes of the conventional cell.", "The remaining notes are on the crystal's structure and ground state.", "In our tests on compounds of Rh, Ir, Pd, Pt or Au with oxygen or a halogen, the gap in r²SCAN+rVV10 was typically 30 to 50% narrower than HSE06's, which may itself be too wide."], "caution": "Some of these results are doubtful; see the notes after them.", "values": {"electron_mass_mₑ": 0.81, "electron_masses_by_direction_mₑ": {"along c": 0.5, "along b": 0.59, "along a": "over 50"}, "electron_density_of_states_mass_mₑ": 2.1, "effective_density_of_conduction_states_at_300_K_per_cm3": 7.5e+19, "conduction_bottom_at": "zone-boundary point k = (0.5, 0.5, −0.5)", "distance_to_the_next_conduction_band_eV": 0.54, "hole_mass_mₑ": 3.2, "hole_masses_by_direction_mₑ": {"along c": 1.7, "along b": 3.3, "along a": 22}, "hole_density_of_states_mass_mₑ": 5.7, "effective_density_of_valence_states_at_300_K_per_cm3": 3.4e+20, "valence_top_at": "zone-boundary point k = (0.5, 0.5, −0.5)", "distance_to_the_next_valence_band_eV": 0.0}, "structure": {"cell": {"a": 15.374, "b": 6.21, "c": 6.638, "beta": 91}, "sites": [["Sr", "4i", 0.1386, 0, 0.5213], ["Pt", "2a", 0, 0, 0], ["Cl", "4i", 0.1522, 0, 0.986], ["Cl", "4i", 0.3185, 0, 0.4703], ["Cl", "8j", 0.0072, 0.2512, 0.2559]], "relaxed_in": "r²SCAN+rVV10", "starting_structure": "a calculated one from the Alexandria database"}, "ground_state": {"method": "r²SCAN+rVV10", "program": "dft", "energy_above_hull_meV_per_atom": 79, "magnetic_order": "none"}, "notes_on_the_results": {"notes": ["Electrons, whose edge lies at the zone-boundary point k = (0.5, 0.5, −0.5): 0.50 mₑ along c, 0.59 along b and 970 along a, with a harmonic mean of 0.81. Their density-of-states mass, with all bands and valleys, is 2.07 mₑ. At the edge's own wavevector, the next band lies 0.70 eV higher. Among the states within 0.1 eV of the edge, that vertical distance falls to about 0.54 eV.", "HSE06 puts the valence top at zone-boundary point k = (1, 0, 0), so the holes' masses may differ from these."], "on_the_method": {"known_error": "We have no test on bands as narrow as its holes', whose masses depend strongly on the functional, and whose real carriers often hop as small polarons."}}, "run_times": {"this_property": ["r²SCAN+rVV10 single point with band energies, 6 runs (11 atoms, 36 k-points): from 8 s (bands at 53 k-points) to 28 s (bands at 256 k-points) on 16 vCPUs (Intel Xeon), summing to 1.8 min.", "r²SCAN+rVV10 single point with band energies (11 atoms, 36 k-points, bands at 1 k-point): 6 s on 4 vCPUs (Intel Xeon).", "BoltzTraP2, band interpolation and Boltzmann transport (11 atoms, 8 bands, 594 irreducible k-points): 16 s on 4 vCPUs (AMD EPYC).", "Together these used 30 vCPU-minutes."]}}